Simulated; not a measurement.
{"title": "CHF₃ breaking the Si–O back bond of (*O)₃SiF, on α-cristobalite SiO₂(101) with 4.9 single silanols per nm²", "sort": "cleavage of a back bond", "process": "chemical etching, by neutral molecules or atoms in a vacuum, with no ions, light or solvent", "equation": "(*O)₃SiF + CHF₃(g) → (*O)₂SiF₂ + *OCHF₂", "notation": "A star marks an atom that is bound to the rest of the solid, a dot a dangling bond, and (g) one molecule or atom in the gas.", "surface": "α-cristobalite SiO₂(101) with 4.9 single silanols per nm². On the reacting Si atom, F took the place of OH.", "molecules": ["CHF₃, trifluoromethane"], "series": [{"series": "A molecule breaks one of a surface atom's bonds (the proton's relay: none; the surface: α-cristobalite SiO₂(101) with 4.9 single silanols per nm²; the site: 1; the bond: to *O (a back bond); the atom's end groups: F; the atom's bonds to the solid: 3)", "what_changes": "the etchant", "here": "CHF₃"}, {"series": "A molecule breaks one of a surface atom's bonds (the etchant: CHF₃; the proton's relay: none; the atom's end groups: F; the atom's bonds to the solid: 3; the kind of bond: one to the solid)", "what_changes": "the surface and its site", "here": "α-cristobalite SiO₂(101) with 4.9 single silanols per nm²; site 1; (*O)₃SiF; bond to *O (a back bond)"}, {"series": "A molecule breaks one of a surface atom's bonds (the etchant: CHF₃; the proton's relay: none; the surface: α-cristobalite SiO₂(101) with 4.9 single silanols per nm²; the site: 1; the atom's end groups at first: F; the kind of bond: one to the solid; the earlier steps' gas: HF)", "what_changes": "the number of earlier steps on that atom", "here": "0, (*O)₃SiF, bond to *O (a back bond)"}], "method": {"slab": "The slab was cut from the bulk crystal, with two sheets of tetrahedra. Its lowest layers are held at the bulk's places, and their cut bonds are capped with H. Its top was annealed with the learned potential PET-MAD-S 1.6, and r²SCAN+rVV10 then chose among several forms. For this record DFT relaxed all but the 40 held atoms of the slab's 111 (Si₃₂H₁₅O₆₃F), in a periodic cell of 12.86 by 12.86 Å at 99° (1.63 nm²) that is 22.5 Å high. The cell's sides and the held atoms' places were set beforehand, with our DFT code, another plane-wave PAW code.", "dft": "Plane-wave PAW DFT in VASP 6.6.1, with a cutoff of 500 eV, the Γ point alone, Gaussian smearing of 0.01 eV and a dipole correction. Each gas is one molecule in a box, at the same cutoff. The PAW datasets are VASP's C_GW_new, F_GW_new, H_GW, O_GW_new and Si, whose projectors are applied in real space on slabs. Structures were converged on r²SCAN+rVV10's own forces, to 0.03 eV/Å unless a doubt says otherwise, by our optimiser, in which a learned potential only chooses the next point. Each energy is then a single point from a fresh start, with its total moment held at a whole number. Where a closed shell on a slab had orbitals that polarise easily, or a narrow gap, a start with opposed moments was tried too, and a triplet if that won, if the gap was narrow or, in r²SCAN+rVV10, if one atom had filled and empty levels close together. A molecule with a small gap was tried at other total moments. Other methods began from r²SCAN+rVV10's moments, and on a slab kept an open shell's total. The lowest state is given, and that search can miss a lower one. The values in HSE06-D3(BJ), rev-vdW-DF2 and RPBE are such single points on r²SCAN+rVV10's structures, and not those methods' own minima or saddles. RPBE has no dispersion term, so can put a state that dispersion binds, as it does a large adsorbed molecule, far too high. Short launches in RPBE start each run, seed its spins, and print the charges of r²SCAN+rVV10's orbitals, which they then hold still. Their energies and forces, of which VASP can warn, aren't used. HSE06's exact exchange is on VASP's coarser grid (PRECFOCK = Fast), which by an estimate puts about 1% of such cases off by 0.02 to 0.05 eV, or over 10% of a small value.", "search": "Paths were searched with the potential PET-MAD (PET-MAD-S 1.6, learned from r²SCAN without spin), with D3(BJ) added. From 3 choices of reacting atoms it relaxed 169 poses with the bonds half made, tried to climb from 23 of them to saddles, and drove the bonds from 16 other starts, and found 21 paths, repeats included. 3 of the lowest paths were then tried in DFT. The record gives one that runs downhill from the gas if there is one, and otherwise the lowest, preferring those without side reactions. Each saddle has a negative curvature in DFT, and was followed down on both sides. A lower path, or another reaction altogether, may exist. Any barrier between the gas and the path's start wasn't searched for in DFT. Beside those counts, a second search from 33 new starts, with another learned potential, offered DFT no further path. The lowest product was also sought by a second search, from new starts.", "clusters": "A value “on a cluster” is the slab's in HSE06-D3(BJ), plus the named method's less HSE06-D3(BJ)'s on CH6F4O3Si2, which is cut from each structure around the reacting atoms, with H on its 5 cut bonds. A gas is its own cluster. Those runs are PySCF's, all-electron and scalar-relativistic (X2C), with density fitting and no counterpoise correction. The functionals are in x2c-TZVPPall with added diffuse functions, and the VV10 and rVV10 terms are evaluated on densities that were converged without them. CCSD(T) is on restricted Hartree–Fock orbitals in x2c-TZVPPall, with a frozen core, and without the empty natural orbitals that MP2 and HSE06 hardly fill. MP2 adds those orbitals and the step to x2c-QZVPPall with diffuse functions, without extrapolating. Whatever the cluster leaves out, such as most of a molecule's binding by dispersion, stays the hybrid's. As a test of the cut, the change from r²SCAN+rVV10 to HSE06-D3(BJ) in the barrier differs by 0.07 eV between cluster and slab, or 2% of that value. In six steps of deposition, ωB97M-V's values on a cluster lay a mean 0.07 eV (6%) from its values on the whole slab in our DFT code, mostly binding more, and 0.19 eV (25%) for one adsorption.", "zero_point_terms": "They are harmonic, from the vibrations of 11 atoms at and around the reacting bonds, with all the others held. DFT's are from central differences of 0.03 Å, which soften the turning of an X–H, so that a free H₂'s or HF's reads up to about 200i cm⁻¹. "}, "known_errors": ["Where 17 saddles from the same search were set against experiments, mostly for small molecules on silicon and metals, r²SCAN+rVV10's energy from the gas was off by 0.38 eV on average (70% of their mean size), and too low in 16. Against seven measured activation energies of eliminations from silanes, halodisilanes and germanes in the gas, r²SCAN+rVV10 with zero-point terms was off by 0.18 eV on average (8%), and missed our mark on the changes between like reactions (0.28 eV off, or about 100% of their mean size). On those molecules ωB97M-V (7%) and CCSD(T) (5%) met our marks. The highest step of one atom's removal didn't predict the measured activation energies of eight whole etches of Si and SiO₂, and missed our mark. Three of those, all by halogens or their atoms, had a stage for which no path to a stable product was found, and the other five were off by 0.8 eV on average (about 80%). These checks, and any counts of repeated searches, are from calculations in our DFT code, another code. The quickest 26 of 28 steps that were searched afresh in both codes had the same sort of outcome, though in one a search found only a part of the path. Their r²SCAN+rVV10 barriers and other energies differed by a mean 0.018 eV (under 2%), and by at most 0.05 eV but for two reaction energies (0.13 and 0.28 eV), whose searches probably found different products. The other 2 weren't compared.", "In a random 44 steps with a whole barrier, a harder search from another seed moved that by a mean 0.04 eV (3%), and lowered no highest saddle by over 0.05 eV, but in two it found only a barrier 0.3 or 0.5 eV (5 or 48%) higher. Of eight with a partial or stray path, it lowered one by 1.05 eV (75% of those barriers' mean). Of 11 with no barrier, it gave a saddle in one. ", "Energies are electronic ones, extrapolated to no smearing, with no zero-point, thermal or entropy terms and no spin–orbit coupling. They hold for this slab and coverage, and the slab's size wasn't varied for this case."], "reacting_bonds": {"mechanism_searched": "The reacting Si atom gains F, and the O atom from which it parts gains CHF₂.", "site_and_mechanism": "directly", "bonds_to_form": ["Si81–F114", "O85–C112"], "bonds_to_break": ["F114–C112", "Si81–O85"]}, "outcome": "One saddle was found on the path.", "values": [{"quantity": "barrier", "definition": "The energy of the saddle less that of the adsorbed complex. The path itself starts 0.10 eV above the latter, and no barrier between those two was calculated.", "eV": {"r²SCAN+rVV10": 2.8, "CCSD(T) on a cluster": 3.18, "HSE06-D3(BJ)": 3.1, "rev-vdW-DF2": 2.73, "RPBE": 3.08, "ωB97M-V on a cluster": 3.0}, "agreement": "The slab's 3 methods with dispersion span 0.37 eV, or 13% of r²SCAN+rVV10's value.", "zero_point_term_to_add_eV": {"r²SCAN+rVV10": -0.05}}, {"quantity": "saddle's energy from the gas", "definition": "The energy of the saddle less that of the reactants apart. It's negative where the saddle lies below the gas's level.", "eV": {"r²SCAN+rVV10": 2.41, "CCSD(T) on a cluster": 2.88, "HSE06-D3(BJ)": 2.79, "rev-vdW-DF2": 2.41, "RPBE": 3.16, "ωB97M-V on a cluster": 2.7}, "agreement": "The slab's 3 methods with dispersion agree on the sign, and span 0.38 eV, or 16% of r²SCAN+rVV10's value. RPBE, without dispersion, has the same sign as r²SCAN+rVV10.", "zero_point_term_to_add_eV": {"r²SCAN+rVV10": -0.03}}, {"quantity": "reverse barrier", "definition": "The energy of the saddle less that of the path's end.", "eV": {"r²SCAN+rVV10": 2.12, "CCSD(T) on a cluster": 2.45, "HSE06-D3(BJ)": 2.3, "rev-vdW-DF2": 1.92, "RPBE": 1.86, "ωB97M-V on a cluster": 2.26}, "agreement": "The slab's 3 methods with dispersion span 0.38 eV, or 18% of r²SCAN+rVV10's value.", "zero_point_term_to_add_eV": {"r²SCAN+rVV10": -0.08}}, {"quantity": "largest rise", "definition": "Each method's own largest rise from one state to a later one, between the reactants and the products, among the states that it calculated. In r²SCAN+rVV10 it's from the adsorbed complex to the saddle.", "eV": {"r²SCAN+rVV10": 2.8, "CCSD(T) on a cluster": 3.18, "HSE06-D3(BJ)": 3.1, "rev-vdW-DF2": 2.73, "RPBE": 3.16, "ωB97M-V on a cluster": 3.0}, "agreement": "The slab's 3 methods with dispersion span 0.37 eV, or 13% of r²SCAN+rVV10's value.", "zero_point_term_to_add_eV": {"r²SCAN+rVV10": -0.05}}, {"quantity": "adsorption energy", "definition": "The energy of the adsorbed complex less that of the reactants apart. It's negative where the gas binds, before it reacts. Only places near the reacting sites were searched.", "eV": {"r²SCAN+rVV10": -0.39, "CCSD(T) on a cluster": -0.3, "HSE06-D3(BJ)": -0.31, "rev-vdW-DF2": -0.32, "RPBE": 0.07, "ωB97M-V on a cluster": -0.3}, "agreement": "The slab's 3 methods with dispersion agree on the sign, and span 0.08 eV, or 21% of r²SCAN+rVV10's value. RPBE, without dispersion, has the opposite sign to r²SCAN+rVV10.", "zero_point_term_to_add_eV": {"r²SCAN+rVV10": 0.02}}, {"quantity": "reaction energy", "definition": "The energy of the path's end less that of the reactants apart. It's negative where the step releases energy. The product is the minimum in which this path ends, and may not be the lowest.", "eV": {"r²SCAN+rVV10": 0.29, "CCSD(T) on a cluster": 0.43, "HSE06-D3(BJ)": 0.49, "rev-vdW-DF2": 0.48, "RPBE": 1.29, "ωB97M-V on a cluster": 0.43}, "agreement": "The slab's 3 methods with dispersion agree on the sign, and span 0.20 eV, or 69% of r²SCAN+rVV10's value. RPBE, without dispersion, has the same sign as r²SCAN+rVV10.", "zero_point_term_to_add_eV": {"r²SCAN+rVV10": 0.04}}], "rate_constants": {"about": "log₁₀ of rates in s⁻¹ over one saddle at one site, by harmonic transition-state theory. Each takes its method's energies, and r²SCAN+rVV10's quantum vibrations of the atoms that the zero-point terms cover, with those under 50 cm⁻¹ raised to that. The spread is that of the methods with dispersion. It isn't the whole error, since tunnelling, other paths, anharmonic motion and the other atoms' entropy are left out. None is given where a barrier is too low for the theory, or from a molecule that the method binds by under 3kT. They haven't been checked against measurements, and aren't rates of growth or etching.", "tables": [{"of": "From the gas over the saddle. It's for a free site and an ideal gas at 1 Torr, and holds while adsorbed molecules mostly desorb again. None is given where they would mostly fill the site.", "rates": [{"celsius": 25, "log10_per_second": {"r²SCAN+rVV10": -39.6, "CCSD(T) on a cluster": -47.4, "HSE06-D3(BJ)": -45.9, "rev-vdW-DF2": -39.4, "RPBE": -52.1, "ωB97M-V on a cluster": -44.3}, "spread_in_decades": 8.0}, {"celsius": 250, "log10_per_second": {"r²SCAN+rVV10": -21.9, "CCSD(T) on a cluster": -26.3, "HSE06-D3(BJ)": -25.5, "rev-vdW-DF2": -21.8, "RPBE": -29.0, "ωB97M-V on a cluster": -24.6}, "spread_in_decades": 4.5}, {"celsius": 600, "log10_per_second": {"r²SCAN+rVV10": -12.2, "CCSD(T) on a cluster": -14.9, "HSE06-D3(BJ)": -14.4, "rev-vdW-DF2": -12.2, "RPBE": -16.5, "ωB97M-V on a cluster": -13.8}, "spread_in_decades": 2.7}]}, {"of": "From the adsorbed complex over the saddle. The molecule can desorb instead, so this doesn't rank gases by how readily they react.", "rates": [{"celsius": 25, "log10_per_second": {"r²SCAN+rVV10": -34.7, "CCSD(T) on a cluster": -41.2, "HSE06-D3(BJ)": -39.7, "rev-vdW-DF2": -33.5, "RPBE": null, "ωB97M-V on a cluster": -38.1}, "spread_in_decades": 7.7}, {"celsius": 250, "log10_per_second": {"r²SCAN+rVV10": -14.7, "CCSD(T) on a cluster": -18.4, "HSE06-D3(BJ)": -17.5, "rev-vdW-DF2": -14.0, "RPBE": null, "ωB97M-V on a cluster": -16.6}, "spread_in_decades": 4.4}, {"celsius": 600, "log10_per_second": {"r²SCAN+rVV10": -4.0, "CCSD(T) on a cluster": -6.2, "HSE06-D3(BJ)": -5.7, "rev-vdW-DF2": -3.6, "RPBE": null, "ωB97M-V on a cluster": -5.1}, "spread_in_decades": 2.6}]}, {"of": "Backwards from the path's end over the saddle.", "rates": [{"celsius": 25, "log10_per_second": {"r²SCAN+rVV10": -21.8, "CCSD(T) on a cluster": -27.3, "HSE06-D3(BJ)": -24.8, "rev-vdW-DF2": -18.5, "RPBE": -17.4, "ωB97M-V on a cluster": -24.2}, "spread_in_decades": 8.8}, {"celsius": 250, "log10_per_second": {"r²SCAN+rVV10": -6.7, "CCSD(T) on a cluster": -9.9, "HSE06-D3(BJ)": -8.4, "rev-vdW-DF2": -4.8, "RPBE": -4.2, "ωB97M-V on a cluster": -8.1}, "spread_in_decades": 5.1}, {"celsius": 600, "log10_per_second": {"r²SCAN+rVV10": 1.3, "CCSD(T) on a cluster": -0.5, "HSE06-D3(BJ)": 0.3, "rev-vdW-DF2": 2.5, "RPBE": 2.8, "ωB97M-V on a cluster": 0.5}, "spread_in_decades": 3.0}]}]}, "notes": ["A separate search over sites and conformers found no product of this equation alone that lies more than 0.05 eV below this path's."], "states": {"about": "All of these are r²SCAN+rVV10's, unless a key names another method. An atom's number is its place in the cell, and a bonded neighbour is any atom within about 1.3 times the sum of the covalent radii, which at a saddle can be a mere contact. Energies count from the surface before the step, with any arriving gas far away. An imaginary wavenumber is from DFT's curvature along a direction that the optimiser's model gave, so its size is roughly a lower limit. Stiff vibrations are the harmonic ones above 1300 cm⁻¹, of the atoms around the reacting bonds alone. A slab's gap and edges are those of the whole thin slab at its k-points, surface states and underside included, so they aren't the material's own. Where a molecule has no bound empty level, its LUMO is a state of its box. The dipole is the whole cell's, and is positive where its positive end is on top. Bader's charges are from VASP's smooth valence density, in basins that critic2 found, and in tests lay up to 0.23 e from those of our DFT code (about 6% of Si's, and 10% of H's). ", "in_order": [{"state": "the surface before the step", "is": "a minimum", "lengths_Å": {"Si81–O85": 1.61}, "bonded_neighbours_Å": {"Si81": "F111 1.58, O85 1.61, O57 1.61, O78 1.61", "O85": "Si81 1.61, Si61 1.62"}, "bader_charges_e": {"Si81": 3.26, "O85": -1.62}, "gap_eV": {"r²SCAN+rVV10": 6.68, "HSE06-D3(BJ)": 7.76}, "band_edges_from_the_vacuum_eV": {"r²SCAN+rVV10": {"highest_filled": -8.21, "lowest_empty": -1.53}, "HSE06-D3(BJ)": {"highest_filled": -9.13, "lowest_empty": -1.37}}, "dipole_e_Å": -0.07, "angles_deg": {"Si81–O85–Si61": 141}}, {"state": "the arriving gas", "is": "a molecule of CHF₃", "lengths_Å": {"F114–C112": 1.34}, "stiff_vibrations_per_cm": [1368, 1372, 3106], "bonded_neighbours_Å": {"C112": "H113 1.09, F114 1.34, F116 1.34, F115 1.34", "F114": "C112 1.34"}, "bader_charges_e": {"C112": 1.88, "F114": -0.67}, "homo_lumo_gap_eV": {"r²SCAN+rVV10": 9.81, "HSE06-D3(BJ)": 10.62}}, {"state": "the adsorbed complex", "is": "a minimum off the path, the lowest that was found with the gas whole, which may lie at another site", "energy_eV": -0.39, "lengths_Å": {"F114–C112": 1.33, "F116–H102": 1.92, "H113–O97": 2.4}, "stiff_vibrations_per_cm": [1342, 1386, 3152], "bonded_neighbours_Å": {"O97": "H101 0.97, Si73 1.62", "H102": "O98 0.97", "C112": "H113 1.09, F114 1.33, F115 1.33, F116 1.37", "H113": "C112 1.09", "F114": "C112 1.33", "F116": "C112 1.37"}, "bader_charges_e": {"O97": -1.48, "H102": 0.68, "C112": 1.81, "H113": 0.19, "F114": -0.67, "F116": -0.67, "sum over the atoms from the gas": 0.0}, "gap_eV": {"r²SCAN+rVV10": 6.77, "HSE06-D3(BJ)": 7.84}, "dipole_e_Å": -0.25}, {"state": "the path's start", "is": "a minimum", "energy_eV": -0.29, "lengths_Å": {"Si81–F114": 3.36, "O85–C112": 4.09, "F114–C112": 1.36, "Si81–O85": 1.61}}, {"state": "the saddle", "is": "a saddle", "energy_eV": 2.41, "lengths_Å": {"Si81–F114": 1.68, "O85–C112": 2.43, "F114–C112": 2.32, "Si81–O85": 1.74}, "angles_deg": {"C112–F114–Si81": 109, "O85–Si81–F114": 83, "F114–C112–O85": 57, "Si81–O85–C112": 102}, "stiff_vibrations_per_cm": [1325, 1524, 3189], "bonded_neighbours_Å": {"Si81": "O78 1.64, O57 1.67, O85 1.74, F114 1.68, F111 1.70", "O85": "Si61 1.62, Si81 1.74", "C112": "H113 1.08, F115 1.25, F116 1.26", "F114": "Si81 1.68"}, "bader_charges_e": {"Si81": 3.28, "O85": -1.54, "C112": 1.65, "F114": -0.83, "sum over the atoms from the gas": -0.07}, "gap_eV": {"r²SCAN+rVV10": 2.51, "HSE06-D3(BJ)": 3.74}, "dipole_e_Å": 0.27}, {"state": "the path's end", "is": "a minimum", "energy_eV": 0.29, "lengths_Å": {"Si81–F114": 1.56, "O85–C112": 1.38, "F114–C112": 2.73, "Si81–O85": 2.96}, "stiff_vibrations_per_cm": [1357, 1423, 3063], "bonded_neighbours_Å": {"Si81": "F114 1.56, F111 1.59, O57 1.60, O78 1.61", "O85": "C112 1.38, Si61 1.64", "C112": "H113 1.10, F115 1.35, F116 1.35, O85 1.38", "F114": "Si81 1.56"}, "bader_charges_e": {"Si81": 3.26, "O85": -1.39, "C112": 1.78, "F114": -0.83, "sum over the atoms from the gas": -0.26}, "gap_eV": {"r²SCAN+rVV10": 6.64, "HSE06-D3(BJ)": 7.71}, "dipole_e_Å": -0.17}]}, "structures": {"about": "Positions in Å of the reacting groups and the atoms that hold them, with the vacuum along +z. The minima and saddles are r²SCAN+rVV10's. The slab is periodic in its plane, so two bonded atoms may be printed a cell apart.", "the path's start": "O57 5.31 11.13 11.66; Si61 7.43 14.05 11.86; O78 3.78 13.12 12.41; Si81 5.13 12.31 12.75; O85 6.39 13.30 12.84; F111 4.96 11.63 14.17; C112 4.38 15.57 15.58; H113 4.90 16.15 14.82; F114 3.89 14.42 15.04; F115 3.34 16.25 16.08; F116 5.19 15.23 16.58", "the saddle": "O57 5.50 11.34 11.66; Si61 7.32 14.00 11.84; O78 3.69 13.09 12.47; Si81 4.96 12.19 12.99; O85 6.28 13.33 12.88; F111 4.21 10.79 13.57; C112 5.93 14.73 14.84; H113 6.72 15.05 14.18; F114 5.01 12.61 14.62; F115 4.75 15.12 14.67; F116 6.20 14.28 15.98", "the path's end": "O57 5.39 11.18 11.68; Si61 7.56 14.30 11.76; O78 3.61 12.88 12.53; Si81 4.58 11.67 12.97; O85 6.58 13.85 13.00; F111 3.76 10.41 13.50; C112 6.92 14.24 14.28; H113 7.54 15.13 14.31; F114 5.39 11.98 14.27; F115 5.78 14.48 14.96; F116 7.58 13.24 14.91"}, "run_times": ["search for the lowest product with the learned potential PET-MAD and D3(BJ) (116 atoms): 603 s on 16 vCPUs (AMD EPYC).", "search for the step's paths with the learned potential PET-MAD and D3(BJ) (116 atoms): 7,131 s on 16 vCPUs (AMD EPYC).", "starts for a second search with the learned potential PET-MAD and D3(BJ) (116 atoms): 606 s on 8 vCPUs (AMD EPYC).", "searches for saddles and their ends with a learned potential, and not DFT (116 atoms): 237 s on one shared H100.", "first guesses at the step's saddles with the learned potential PET-MAD and D3(BJ) (116 atoms): 491 s on 16 vCPUs (AMD EPYC).", "relaxations with a learned potential, and not DFT (116 atoms): 32 s on one shared H100.", "checks of the proposed structures with the learned potential PET-MAD and D3(BJ) (116 atoms): 45 s on 8 vCPUs (AMD EPYC).", "single points of a molecule or a capped cluster in HSE06-D3(BJ), ωB97M-V, r²SCAN+rVV10, in a triple-zeta basis, in PySCF, 5 runs (5 to 16 atoms): 31 to 141 s each on 8 vCPUs (AMD EPYC, Intel Xeon).", "CCSD(T) of a molecule or a capped cluster in a triple-zeta basis, with MP2 in a quadruple-zeta one, in PySCF, 2 runs (5 to 11 atoms): 25 to 152 s each on 8 vCPUs (Intel Xeon).", "CCSD(T) of a molecule or a capped cluster in a triple-zeta basis, with MP2 in a quadruple-zeta one, in PySCF, 3 runs (16 atoms): 908 to 1,477 s each on 16 vCPUs (AMD EPYC)."]}